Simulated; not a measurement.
{"formula": "Pb4CdF10", "space_group": "R-3m", "property": "refractive index and optical absorption", "method": {"name": "r²SCAN by independent particles, moved to HSE06's gap, without excitons, local fields, phonons or spin–orbit coupling", "program": "dft", "known_error": "In our tests on 54 crystals with direct gaps over 1.2 eV, it missed the refractive index measured below the gap by 3% on average, while Abbe numbers were about a quarter too high, and absorption near the edge was often only half the measured."}, "notes": ["If p, d or f levels of Pb form a band edge, spin–orbit coupling mixes them, which can brighten a weak or forbidden transition, though not one that parity forbids, and can shrink the spread between polarisations.", "The onsets rest on HSE06's gap, which is too narrow in such halides, and leave out excitons, which lower a real edge and so take back part of that error. In our tests on five, that gap lay from 1.5 eV under the measured edge of absorption to 0.3 above it.", "In our tests on five halides of Tl or Pb, HSE06's gap with the coupling was 0.4 to 1.0 eV narrower than the measured one.", "The remaining notes are on the crystal's structure and ground state.", "Without spin–orbit coupling, the gap in r²SCAN of a halide of Tl or Pb is typically about 10% too narrow.", "With spin–orbit coupling a gap in r²SCAN is usually too narrow, so it needn't be nearer the real one than the gap without."], "caution": "Some of these results are doubtful; see the notes after them.", "structure": {"cell": {"a": 4.127, "c": 50.152}, "sites": [["Pb", "6c", 0, 0, 0.2012], ["Pb", "6c", 0, 0, 0.3958], ["Cd", "3a", 0, 0, 0], ["F", "6c", 0, 0, 0.0444], ["F", "6c", 0, 0, 0.1501], ["F", "6c", 0, 0, 0.2535], ["F", "6c", 0, 0, 0.3463], ["F", "6c", 0, 0, 0.448]], "relaxed_in": "r²SCAN", "starting_structure": "a calculated one from the Alexandria database"}, "values": {"refractive_index_at_long_wavelengths": 1.77, "electronic_permittivity": 3.12, "refractive_index_at_589_nm": 1.79, "refractive_index_at_589_nm_by_polarisation": {"across c": 1.79, "along c": 1.8}, "birefringence_at_long_wavelengths": 0.006, "birefringence_at_589_nm": 0.007, "abbe_number": 39, "onset_of_direct_absorption_at_1_per_μm_eV": 5.44, "onset_above_band_gap_eV": 0.3, "onset_of_direct_absorption_at_10_per_μm_eV": 6.19, "direct_absorption_at_589_nm_per_μm": 0, "efficiency_of_an_ideal_solar_cell_0.5_μm_thick_by_direct_absorption_percent": 0.0}, "ground_state": {"method": "r²SCAN", "program": "dft", "energy_above_hull_meV_per_atom": 13, "magnetic_order": "none"}, "notes_on_the_results": {"notes": ["Every transition is moved up by 1.03 eV, which makes the least direct gap 5.41 eV, as in HSE06. The band gap in HSE06 is 5.13 eV, and without phonons nothing is absorbed between the two.", "The transition across r²SCAN's least direct gap, at Γ, is weak: its Kane energy 2|p|²/m is 0.89 eV, as a mean over polarisations (0.00 across c and 2.7 along c). The first transition at that point whose mean Kane energy is 1 eV or more lies 0.98 eV higher.", "Some polarisation reaches 1 per μm at 5.41 eV, and at 6.03 eV all of them do, a spread of 0.61 eV. By axis, it is first reached at 6.03 eV across c and 5.41 eV along c.", "Up to 12 eV, the mean ε₂, smoothed by 0.1 eV, has peaks of 5.3 at 6.8 eV, 4.7 at 8.8 eV, 5.0 at 9.4 eV and 3.6 at 11.3 eV.", "Spin–orbit coupling, which is left out, narrows the least direct gap by 0.13 eV, and may move the onsets by as much."]}, "run_times": {"this_property": ["HSE06 single point with band energies (15 atoms, 25 k-points, bands at 4 k-points): 25 s on 16 vCPUs (Intel Xeon).", "r²SCAN single point with independent-particle optics (15 atoms, 100 k-points, 124 bands, k·p interpolation between the k-points): 33 s on 4 vCPUs (AMD EPYC).", "r²SCAN single point with independent-particle optics (15 atoms, 100 k-points, 1 k-point for the optics, 29 empty bands): 13 s on 4 vCPUs (AMD EPYC).", "Together these used 9.7 vCPU-minutes."]}}